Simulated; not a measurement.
{"material": "monolayer MoSSe (Se side down) on TiTe₂", "family": "contacts to monolayer semiconductors", "design": {"channel": "Se-down-MoSSe", "contact": "TiTe2", "face": null}, "system": "monolayer MoSSe (Se side down) on TiTe₂", "channel": "MoSSe (Se side down)", "contact": "TiTe₂", "contact_structure": "1T", "contact_face": "(0001)", "method": "One unstrained sheet on a slab of the contact, relaxed in r²SCAN+rVV10 by our DFT code, with 0.1 eV of Gaussian smearing, from a structure that the learned potential PET-MAD had chosen and relaxed. The free sheet's HSE06 band edges, with spin–orbit shifts from r²SCAN in VASP, are placed by the electrostatic potential at the sheet's innermost atoms. The values are the cells' weighted mean.", "check_against_measurements": {"summary": "Against published spectra of 18 monolayers on clean conductors (such as those of Bruix et al.), hole barriers were 0.20 eV off (root mean square, and 0.64 at worst), and the change from one channel to another 0.13 eV off, while three monolayer transistors' electron barriers (Xing et al. and Liu et al.) were 0.16 to 0.63 eV under the calculated ones. The change from one contact to another is much less sure: in those spectra it was 0.23 eV off, no better than predicting no change (0.20), and in devices, mostly of thicker flakes that were calculated as one sheet, it was 0.34 eV off against 0.42, a gain that rests on one laboratory's series, with only 5 of 14 large calculated changes measured at half their size or more. One more measured contact gave no result, as its relaxation didn't settle. A later comparison, with one spectrum each of MoSSe, WSSe, PtTe₂, phosphorene, arsenene and PbI₂ (such as that of Sakano et al.), was worse: their hole barriers were 0.38 eV off (0.73 for phosphorene), and a change of channel 0.41 eV, against 0.73 for predicting none. Beyond those, only the dichalcogenides of Mo and W, PtSe₂, InSe and GaSe were compared. The other properties, the metallic compounds and most of the other contacts weren't.", "properties": {"electron barrier": {"bar": "missed, with an error of 0.23 eV in a change of contact in spectra, against 0.20 for predicting no change, though it met the bar in devices and, over all the spectra, for a change of channel", "least_change_taken_as_resolved": "0.45 eV"}, "hole barrier": {"bar": "missed, with an error of 0.23 eV in a change of contact in spectra, against 0.20 for predicting no change, though it met the bar in devices and, over all the spectra, for a change of channel", "least_change_taken_as_resolved": "0.45 eV"}}, "failed": {"a barrier's change between two contacts, against spectra": "an error in a change of 0.23 eV, against a bar of 0.40 and 0.20 for predicting no change, though it beat that against devices"}}, "limits": "This is an ideal, clean and static contact to an undoped sheet, unlike a metal that is evaporated straight onto one. The free sheet's edges are moved rigidly, which leaves out the contact's screening of the gap and the mixing of their states. Barriers read from transistors can be far lower. Only pure Fe, Co and Ni have spin, and no charge density wave is looked for, though a contact's free top layer can relax into one. The sheet can shift one thin slab's work function by up to about 0.3 eV.", "notes": ["its edges are moved with the potential at its middle, so once carriers enter a band that lies on one side, the barriers can be off by about 0.3 eV"], "definitions": "The electron barrier is the sheet's conduction edge less the Fermi level, and the hole barrier the Fermi level less its valence edge. The spacing is between the two facing planes of atoms. The work of separation parts the two without letting either relax.", "free_sheet": {"structure": "Janus 2H", "lattice_A": [3.237, 3.237], "ionisation_energy_eV": 5.588, "electron_affinity_eV": 3.641}, "values": {"electron_barrier_eV": 1.304, "hole_barrier_eV": 0.643, "work_function_of_slab_underside_eV": 5.028, "vacuum_level_change_on_adding_sheet_eV": 0.66, "rigid_work_of_separation_J_per_m2": 0.277, "spacing_between_outer_planes_A": 3.627}, "cells": [{"contact_thickness": "2 layers", "contact_strains": [-0.0123, -0.0123], "area_A2": 36.29, "weight": 0.695, "values": {"electron_barrier_eV": 1.268, "hole_barrier_eV": 0.68, "work_function_of_slab_underside_eV": 4.982, "vacuum_level_change_on_adding_sheet_eV": 0.669, "rigid_work_of_separation_J_per_m2": 0.28, "spacing_between_outer_planes_A": 3.63}, "largest_force_eV_per_A": 0.012, "structure_from_learned_potential": {"cell_A": [[6.473, 0.0, 0.0], [-3.237, 5.606, 0.0], [0.0, 0.0, 31.21]], "symbols": ["Mo", "S", "Se", "Mo", "S", "Se", "Mo", "S", "Se", "Mo", "S", "Se", "Te", "Te", "Te", "Ti", "Ti", "Ti", "Te", "Te", "Te", "Te", "Te", "Te", "Ti", "Ti", "Ti", "Te", "Te", "Te"], "positions_A": [[3.251, 1.492, 22.679], [3.25, 3.361, 24.21], [3.253, 3.363, 20.997], [1.634, 4.295, 22.681], [1.631, 6.163, 24.21], [1.631, 6.164, 20.997], [6.488, 1.486, 22.681], [6.487, 3.358, 24.209], [6.49, 3.355, 21.008], [4.868, 4.295, 22.681], [4.87, 6.163, 24.21], [4.875, 6.163, 20.997], [0.006, 0.003, 17.3], [3.247, 1.87, 17.296], [0.008, 3.75, 17.277], [1.095, 1.863, 15.566], [-2.149, 3.734, 15.56], [1.096, 5.609, 15.553], [5.406, 1.877, 13.824], [2.165, 3.74, 13.825], [2.164, 0.006, 13.825], [0.0, 0.0, 10.472], [3.237, 1.869, 10.472], [0.0, 3.737, 10.472], [1.079, 1.869, 8.74], [-2.158, 3.737, 8.74], [1.079, 5.606, 8.74], [5.394, 1.869, 7.0], [2.158, 3.737, 7.0], [2.158, 0.0, 7.0]]}, "structure_after_dft": {"cell_A": [[6.473, 0.0, 0.0], [-3.237, 5.606, 0.0], [0.0, 0.0, 31.21]], "symbols": ["Mo", "S", "Se", "Mo", "S", "Se", "Mo", "S", "Se", "Mo", "S", "Se", "Te", "Te", "Te", "Ti", "Ti", "Ti", "Te", "Te", "Te", "Te", "Te", "Te", "Ti", "Ti", "Ti", "Te", "Te", "Te"], "positions_A": [[3.253, 1.492, 22.598], [3.254, 3.36, 24.122], [3.254, 3.364, 20.906], [1.635, 4.293, 22.601], [1.633, 6.162, 24.122], [1.632, 6.162, 20.904], [6.491, 1.485, 22.601], [6.49, 3.356, 24.125], [6.49, 3.352, 20.92], [4.873, 4.294, 22.601], [4.874, 6.162, 24.123], [4.875, 6.161, 20.904], [0.001, 0.002, 17.285], [3.241, 1.867, 17.286], [0.003, 3.749, 17.264], [1.084, 1.87, 15.56], [-2.159, 3.74, 15.557], [1.085, 5.614, 15.549], [5.399, 1.875, 13.842], [2.161, 3.739, 13.842], [2.158, 0.004, 13.843], [0.0, 0.0, 10.565], [3.237, 1.869, 10.565], [0.0, 3.737, 10.565], [1.079, 1.869, 8.857], [-2.158, 3.737, 8.857], [1.079, 5.606, 8.857], [5.394, 1.869, 7.127], [2.158, 3.737, 7.127], [2.158, 0.0, 7.127]]}}, {"contact_thickness": "2 layers", "contact_strains": [0.028, 0.028], "area_A2": 117.94, "weight": 0.305, "values": {"electron_barrier_eV": 1.387, "hole_barrier_eV": 0.56, "work_function_of_slab_underside_eV": 5.131, "vacuum_level_change_on_adding_sheet_eV": 0.64, "rigid_work_of_separation_J_per_m2": 0.27, "spacing_between_outer_planes_A": 3.62}, "largest_force_eV_per_A": 0.008, "structure_from_learned_potential": {"cell_A": [[-3.237, 11.212, 0.0], [-8.092, -8.409, 0.0], [0.0, 0.0, 30.795]], "symbols": ["Mo", "S", "Se", "Mo", "S", "Se", "Mo", "S", "Se", "Mo", "S", "Se", "Mo", "S", "Se", "Mo", "S", "Se", "Mo", "S", "Se", "Mo", "S", "Se", "Mo", "S", "Se", "Mo", "S", "Se", "Mo", "S", "Se", "Mo", "S", "Se", "Mo", "S", "Se", "Te", "Te", "Te", "Te", "Te", "Te", "Te", "Te", "Te", "Ti", "Ti", "Ti", "Ti", "Ti", "Ti", "Ti", "Ti", "Ti", "Te", "Te", "Te", "Te", "Te", "Te", "Te", "Te", "Te", "Te", "Te", "Te", "Te", "Te", "Te", "Te", "Te", "Te", "Ti", "Ti", "Ti", "Ti", "Ti", "Ti", "Ti", "Ti", "Ti", "Te", "Te", "Te", "Te", "Te", "Te", "Te", "Te", "Te"], "positions_A": [[-13.648, -0.475, 22.24], [-13.639, 1.389, 23.776], [-13.648, 1.403, 20.563], [-15.26, 2.329, 22.261], [-15.26, 4.197, 23.795], [-15.272, 4.203, 20.591], [-16.888, 5.128, 22.275], [-16.891, 7.007, 23.788], [-16.892, 6.985, 20.582], [-12.026, 2.328, 22.242], [-12.025, 4.196, 23.773], [-12.037, 4.202, 20.561], [-13.648, 5.136, 22.255], [-13.649, 7.006, 23.778], [-13.659, 7.001, 20.566], [-15.273, 7.935, 22.25], [-15.27, 9.806, 23.771], [-15.27, 9.797, 20.555], [-10.412, 5.13, 22.237], [-10.413, 6.996, 23.768], [-10.408, 7.001, 20.553], [-12.03, 7.931, 22.24], [-12.037, 9.794, 23.775], [-12.018, 9.802, 20.564], [-13.649, 10.731, 22.24], [-13.653, 12.598, 23.773], [-13.641, 12.6, 20.559], [-7.182, 5.128, 22.25], [-7.175, 7.0, 23.772], [-7.173, 6.994, 20.56], [-8.791, 7.931, 22.242], [-8.79, 9.793, 23.784], [-8.779, 9.81, 20.576], [-10.408, 10.728, 22.26], [-10.42, 12.598, 23.793], [-10.4, 12.597, 20.589], [-12.032, 13.532, 22.253], [-12.038, 15.407, 23.775], [-12.028, 15.393, 20.563], [-2.156, 7.477, 16.927], [-4.838, 4.673, 16.914], [-1.069, 3.729, 16.921], [-7.554, 1.88, 16.904], [-3.773, 0.922, 16.901], [0.002, -0.002, 16.925], [-6.484, -1.875, 16.917], [-5.934, 8.4, 16.926], [-8.628, 5.611, 16.921], [-2.686, 5.281, 15.262], [-5.39, 2.48, 15.258], [-1.612, 1.538, 15.26], [-8.095, -0.324, 15.261], [-4.319, -1.273, 15.262], [-3.777, 9.016, 15.266], [-7.013, -4.066, 15.259], [-6.47, 6.213, 15.262], [-9.176, 3.419, 15.259], [-8.627, -2.495, 13.591], [-3.228, 3.112, 13.594], [-7.55, -6.232, 13.587], [-5.932, 0.305, 13.597], [-2.154, -0.632, 13.596], [-9.711, 1.243, 13.596], [-4.851, -3.434, 13.591], [-4.309, 6.848, 13.597], [-7.01, 4.048, 13.593], [-2.158, 7.475, 10.332], [-4.855, 4.672, 10.332], [-1.079, 3.737, 10.332], [-7.552, 1.869, 10.332], [-3.776, 0.934, 10.332], [0.0, 0.0, 10.332], [-6.473, -1.869, 10.332], [-5.934, 8.409, 10.332], [-8.631, 5.606, 10.332], [-2.697, 5.295, 8.667], [-5.394, 2.492, 8.667], [-1.618, 1.557, 8.667], [-8.092, -0.311, 8.667], [-4.316, -1.246, 8.667], [-3.776, 9.032, 8.667], [-7.013, -4.049, 8.667], [-6.473, 6.229, 8.667], [-9.17, 3.426, 8.667], [-8.631, -2.492, 7.0], [-3.237, 3.114, 7.0], [-7.552, -6.229, 7.0], [-5.934, 0.311, 7.0], [-2.158, -0.623, 7.0], [-9.71, 1.246, 7.0], [-4.855, -3.426, 7.0], [-4.316, 6.852, 7.0], [-7.013, 4.049, 7.0]]}, "structure_after_dft": {"cell_A": [[-3.237, 11.212, 0.0], [-8.092, -8.409, 0.0], [0.0, 0.0, 30.795]], "symbols": ["Mo", "S", "Se", "Mo", "S", "Se", "Mo", "S", "Se", "Mo", "S", "Se", "Mo", "S", "Se", "Mo", "S", "Se", "Mo", "S", "Se", "Mo", "S", "Se", "Mo", "S", "Se", "Mo", "S", "Se", "Mo", "S", "Se", "Mo", "S", "Se", "Mo", "S", "Se", "Te", "Te", "Te", "Te", "Te", "Te", "Te", "Te", "Te", "Ti", "Ti", "Ti", "Ti", "Ti", "Ti", "Ti", "Ti", "Ti", "Te", "Te", "Te", "Te", "Te", "Te", "Te", "Te", "Te", "Te", "Te", "Te", "Te", "Te", "Te", "Te", "Te", "Te", "Ti", "Ti", "Ti", "Ti", "Ti", "Ti", "Ti", "Ti", "Ti", "Te", "Te", "Te", "Te", "Te", "Te", "Te", "Te", "Te"], "positions_A": [[-13.647, -0.473, 22.211], [-13.635, 1.39, 23.743], [-13.648, 1.406, 20.526], [-15.259, 2.331, 22.237], [-15.257, 4.198, 23.766], [-15.272, 4.206, 20.56], [-16.886, 5.13, 22.252], [-16.889, 7.01, 23.758], [-16.894, 6.986, 20.549], [-12.024, 2.329, 22.214], [-12.022, 4.195, 23.743], [-12.035, 4.204, 20.527], [-13.646, 5.136, 22.232], [-13.647, 7.008, 23.747], [-13.658, 7.0, 20.532], [-15.271, 7.936, 22.224], [-15.267, 9.808, 23.736], [-15.27, 9.798, 20.516], [-10.41, 5.13, 22.214], [-10.41, 6.998, 23.737], [-10.408, 7.001, 20.52], [-12.029, 7.932, 22.215], [-12.036, 9.796, 23.743], [-12.017, 9.8, 20.526], [-13.647, 10.732, 22.21], [-13.651, 12.598, 23.739], [-13.639, 12.602, 20.521], [-7.179, 5.13, 22.225], [-7.172, 7.004, 23.74], [-7.176, 6.996, 20.522], [-8.79, 7.933, 22.218], [-8.787, 9.794, 23.754], [-8.78, 9.812, 20.543], [-10.407, 10.73, 22.236], [-10.418, 12.598, 23.764], [-10.399, 12.598, 20.557], [-12.029, 13.534, 22.228], [-12.035, 15.408, 23.745], [-12.028, 15.396, 20.53], [-2.158, 7.476, 16.924], [-4.839, 4.675, 16.909], [-1.066, 3.73, 16.914], [-7.561, 1.878, 16.902], [-3.772, 0.918, 16.899], [-0.002, -0.003, 16.92], [-6.484, -1.881, 16.909], [-5.935, 8.395, 16.922], [-8.632, 5.61, 16.915], [-2.687, 5.291, 15.256], [-5.391, 2.489, 15.261], [-1.614, 1.55, 15.253], [-8.095, -0.314, 15.257], [-4.318, -1.261, 15.257], [-3.777, 9.027, 15.26], [-7.012, -4.056, 15.244], [-6.471, 6.223, 15.255], [-9.175, 3.429, 15.252], [-8.629, -2.491, 13.6], [-3.233, 3.112, 13.606], [-7.554, -6.233, 13.595], [-5.934, 0.307, 13.608], [-2.158, -0.631, 13.606], [-9.714, 1.244, 13.606], [-4.851, -3.433, 13.598], [-4.311, 6.849, 13.607], [-7.011, 4.045, 13.604], [-2.158, 7.475, 10.369], [-4.855, 4.672, 10.369], [-1.079, 3.737, 10.369], [-7.552, 1.869, 10.369], [-3.776, 0.934, 10.369], [0.0, 0.0, 10.369], [-6.473, -1.869, 10.369], [-5.934, 8.409, 10.369], [-8.631, 5.606, 10.369], [-2.697, 5.295, 8.723], [-5.394, 2.492, 8.723], [-1.618, 1.557, 8.723], [-8.092, -0.311, 8.723], [-4.316, -1.246, 8.723], [-3.776, 9.032, 8.723], [-7.013, -4.049, 8.723], [-6.473, 6.229, 8.723], [-9.17, 3.426, 8.723], [-8.631, -2.492, 7.058], [-3.237, 3.114, 7.058], [-7.552, -6.229, 7.058], [-5.934, 0.311, 7.058], [-2.158, -0.623, 7.058], [-9.71, 1.246, 7.058], [-4.855, -3.426, 7.058], [-4.316, 6.852, 7.058], [-7.013, 4.049, 7.058]]}}], "notes_on_the_results": {"notes": ["the sheet is polar, so its ionisation energy and affinity are those of the side that faces the contact; on the free sheet's far side the vacuum level differs from that side's by +0.74 eV, in r²SCAN"]}, "run_times": ["starting structure from the learned potential PET-MAD, 2 runs (30 to 93 atoms): 20 to 21 s each on 16 vCPUs (AMD EPYC, Intel Xeon).", "r²SCAN+rVV10 relaxation in our DFT code, 2 runs (30 to 93 atoms): 143 to 2,320 s each on 16 vCPUs (AMD EPYC, Intel Xeon).", "r²SCAN+rVV10 single point in our DFT code (30 atoms): 72 s on 16 vCPUs (AMD EPYC).", "r²SCAN+rVV10 single points on the whole and its two parts in our DFT code, 2 runs (30 to 93 atoms): 71 to 233 s each on 16 vCPUs (AMD EPYC).", "r²SCAN+rVV10 single point in our DFT code (93 atoms): 117 s on 60 vCPUs (AMD EPYC)."]}